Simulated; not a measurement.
{"formula": "FePd12Ga3", "space_group": "P4/mmm", "property": "Bader charges", "method": {"name": "r²SCAN, with Bader's analysis of the density", "program": "our DFT code", "known_error": "In our tests on over 100 crystals, our DFT code's and VASP's mean charges of an element differed by 0.01 e in the median, and by about 0.3 e at most, in perchlorates, where our DFT code's match a calculation with all the electrons."}, "notes": ["A Bader charge is not an oxidation state: in a salt it's usually smaller, and in an alloy it also counts how the atoms share the space.", "Our own script averages the atoms' charges, and gives any maximum of the density on a bond between two like atoms of a non-metal or metalloid to those atoms.", "Electrons between the atoms, as in an electride, count as an atom's unless the density has a maximum there.", "The remaining notes are on the crystal's structure and ground state.", "r²SCAN puts the magnetic metals Cr, Fe and Co too low in energy beside many of their compounds, so one that has been made can seem unstable, most of all where that element is among its competing phases.", "r²SCAN can give a metal moments that are too large, or that the real one lacks, and can choose the wrong order."], "values": {"mean_charges_e": {"Fe": 0.86, "Pd": -0.24, "Ga": 0.68}, "mean_basin_volumes_Å3": {"Fe": 10.7, "Pd": 15.6, "Ga": 12.0}}, "structure": {"cell": {"a": 3.896, "c": 15.38}, "sites": [["Fe", "1a", 0, 0, 0], ["Pd", "1c", 0.5, 0.5, 0], ["Pd", "1d", 0.5, 0.5, 0.5], ["Pd", "2h", 0.5, 0.5, 0.2481], ["Pd", "4i", 0, 0.5, 0.1226], ["Pd", "4i", 0, 0.5, 0.374], ["Ga", "1b", 0, 0, 0.5], ["Ga", "2g", 0, 0, 0.2513]], "relaxed_in": "r²SCAN", "starting_structure": "a calculated one from the Alexandria database"}, "ground_state": {"method": "r²SCAN", "program": "our DFT code", "energy_above_hull_meV_per_atom": 49, "magnetic_order": "antiferromagnetic"}, "run_times": {"this_property": ["Our DFT code, r²SCAN single point with Bader charges (32 atoms, 576 k-points, spin-polarised): 6.2 min on 16 vCPUs (Intel Xeon)."]}}